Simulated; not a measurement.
{"formula": "Ba3SrTi4O12", "space_group": "I4mm", "property": "barrier to an ion's migration", "of": {"ion": "O", "charge": -2, "mechanism": "vacancy", "path": "the easiest"}, "method": {"name": "r²SCAN in a supercell, on paths from nudged elastic bands in the learned potential PET-MAD", "program": "The DFT code, with UPET 0.3.1 and ASE 3.30 for the paths", "known_error": "For doubly charged ions in crystals without moments we have compared only four barriers with measurements, which plain r²SCAN missed by 0.1 to 0.3 eV, three of them too low."}, "notes": ["The barrier is the least energy, above the lowest form of one isolated vacancy, at which the hops that were found join into an endless path. The energy to make the vacancy, its binding to other defects, and zero-point motion are left out.", "The supercell has 80 atoms and repeats every 11.2 Å, with the crystal's lattice held. The vacancy is made by removing O²⁻, against a uniform background charge, so no polaron goes with it.", "The potential's own values come from structures that the learned potential PET-MAD relaxed and DFT didn't. The potential was trained on r²SCAN, and has no notion of charge.", "An element's sites are numbered in the order in which the structure lists them.", "Fixed settings of the search for hops, unless a run says otherwise: BFGS relaxes the defect's forms to 0.015 eV/Å or for 150 steps, whichever comes first. A band starts with 5 to 9 images between its ends, and has springs of 1 eV/Å² and the improved tangent. FIRE moves it to 0.3 eV/Å or for 25 steps, and then, with its top image climbing and looser limits for the others, to 0.04 eV/Å or for 80 steps. A band that passes a resting place is split there. A top image that hasn't settled is then moved on its own, by BFGS. A hop is given up if its ends relax to other places, if over 0.12 eV/Å is left on its top image, or if an atom jumps over 2.2 Å between images. In a larger cell BFGS relaxes each form and saddle to 0.01 eV/Å or for 110 steps, with a saddle kept from moving along its band. Any band still running 120 minutes into the search is stopped, and so is any relaxation at 180 minutes.", "Fixed settings of DFT's correction of a hop: it takes up to 10 quasi-Newton steps, which start from the potential's force constants and move no atom over 0.2 Å. They end once the next is predicted to change the energy by under 0.02 eV, or 0.06 after the last that is allowed, and that change is added. A saddle whose first forces reach 0.15 eV/Å (rms) is also tested by a step off it, if any step is left.", "The remaining notes are on the crystal's structure and ground state.", "The gap in r²SCAN is typically 20 to 30% too narrow, by our tests."], "caution": "Some of these results are doubtful; see the notes after them.", "structure": {"cell": {"a": 7.912, "c": 8.123}, "sites": [["Ba", "2a", 0, 0, 0], ["Ba", "4b", 0, 0.5, 0.0006], ["Sr", "2a", 0, 0, 0.5089], ["Ti", "8c", 0.2492, 0.2492, 0.2591], ["O", "8c", 0.2466, 0.2466, 0.4848], ["O", "8d", 0.2476, 0, 0.7399], ["O", "8d", 0.2492, 0, 0.2408]], "relaxed_in": "r²SCAN", "starting_structure": "an ordered model of a disordered alloy, made by putting other elements into a structure from the Materials Project or the Crystallography Open Database and relaxing it with the learned potential PET-OMat"}, "values": {"barrier_eV": 0.81, "path_crosses_the_crystal": "in all three directions", "hops_calculated_in_DFT": [{"between": "O1 and O3", "length_Å": 2.78, "direction": "along ⟨101⟩", "saddle_above_the_lowest_form_eV": 0.53}, {"between": "O1 and O2", "length_Å": 2.82, "direction": "along ⟨101⟩", "saddle_above_the_lowest_form_eV": 0.81}, {"between": "O2 and O3", "length_Å": 2.81, "direction": "along ⟨110⟩", "saddle_above_the_lowest_form_eV": 0.81}, {"between": "O1 and O3", "length_Å": 2.89, "direction": "along ⟨101⟩", "saddle_above_the_lowest_form_eV": 0.92}], "energy_above_the_lowest_form_eV": {"O1": 0.0, "O2": 0.08, "O3": 0.09}, "neighbours_of_the_moving_ion": {"at_the_limiting_saddle": "1 Ti at 1.75 Å and 2 Ba at 2.48 Å", "nearest_other_atom_there": "O at 2.62 Å", "nearest_Ti_there_had_they_not_moved": "1.43 Å", "nearest_Ti_when_it_is_on_its_lattice_site": "2 at 1.99 Å"}, "by_the_learned_potential_alone": {"barrier_without_size_correction_eV": 0.93, "energies_along_the_limiting_hop_without_size_correction_eV": [0.0, 0.28, 0.75, 0.93, 0.75, 0.35, 0.13], "limiting_hop_bows_by_Å": 0.1}}, "ground_state": {"method": "r²SCAN", "program": "dft", "energy_above_hull_meV_per_atom": 6, "magnetic_order": "none"}, "notes_on_the_results": {"notes": ["In PET-MAD the perfect supercell is slightly unstable: relaxed from small random shifts, its atoms end up to 0.07 Å from their sites, and its energy falls by 0.8 meV per atom, or 0.06 eV in all. The hops are those of the distorted supercell, with one of each kind standing for the rest.", "As the potential relaxes it in this supercell, without DFT, the vacancy is lowest at O1. It is 0.13 eV higher at O2 and 0.14 eV higher at O3.", "The path that was followed crosses the crystal in the ab plane. With other hops, which only the potential followed here and puts no higher than the limiting one, a path crosses the crystal in all three directions.", "The barrier isn't corrected for the strain between the defect and its periodic copies, which is often worth 0.1 eV. The potential's correction, from a cell of 320 atoms (15.8 Å), wasn't applied, since its energies, on structures that it relaxed and DFT didn't, shift there against each other by up to 0.15 eV, which for an anion's vacancy may come from a change of its charge in the potential, and not from strain. By a sum over point charges, the charge's interaction with its copies makes the barrier too high by about 0.5 eV divided by the static permittivity, which wasn't calculated.", "On the potential's vacancy and saddle, r²SCAN found forces of 0.14 eV/Å (rms). Relaxing them in r²SCAN moved atoms by up to 0.09 Å. That took 6 steps for the vacancy and 1 step for the saddle.", "Joining hops into one network in all three directions takes 0.81 eV, by a calculation that rests partly on structures which only the potential relaxed.", "The saddle that limits the potential's easiest path in the larger cell lies there at 0.81 eV, against 0.96 eV in the supercell, so the cell's size may matter more than usual.", "In the supercell the potential has 0.96 eV for the saddle that limits its own easiest path, and on the same structures, with no atom moved, a second potential, PET-OMat, has 0.87 eV.", "The search follows a limited number of forms and hops, and can miss a lower path. Of 17 candidate hops, 7 were followed to a saddle."]}, "run_times": {"this_property": ["The learned potential PET-MAD, relaxations and nudged elastic bands for a vacancy's hops (79 atoms, at least 7 paths, minima and saddles relaxed again with 319 atoms): 8.8 min on 16 vCPUs (AMD EPYC).", "The learned potential PET-MAD, finite-difference Hessian to precondition DFT's steps, 7 runs (79 atoms): 76 s to 2.4 min each on 4 vCPUs (AMD EPYC), summing to 15 min.", "r²SCAN single point, 29 runs (79 atoms, 1 k-point, charged cell): 18 to 30 s each on 4 vCPUs (AMD EPYC), summing to 11 min.", "Together these used 4.1 vCPU-hours."]}}